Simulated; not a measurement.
{"material": "amorphous SiO₂/largely crystalline HfO₂ with an oxide layer of In", "family": "dipole layers between amorphous silica and largely crystalline hafnia", "design": {"dopant": "In", "codopant": null, "share": 50}, "added_cations_1e14_per_cm2": {"In": 7.26}, "method": "Learned potentials made this structure. NEP89 quenched the two films, and PET-MAD relaxed them, and then, with every mass set to 25 u, melted the middle of the stack at 5000 K, held it at 3200 K for 4.5 ps, cooled it to 1400 K in 9 ps and then to 100 K, and relaxed it. r²SCAN at 500 eV (PAW, Γ point, dipole correction) then relaxed it for up to 12 steps, towards 0.12 eV/Å. Atoms tagged 0 stayed where the potentials put them, and those tagged 2 moved as one body. The undoped stacks' and crystalline oxides' values were calculated beforehand in the DFT code, with the same PAW files. A threshold shift is the vacuum step of a blank, which is the same stack with a layer of HfO₂, less this stack's.", "check_against_measurements": "This method missed its check: for six elements, differences between mean shifts were 0.32 V off, where 0.25 was allowed and predicting no change gives 0.44. That supports a large change's direction, and not its size. The other quantities are unchecked. No measured shift was compared for In.", "limits": "There is no silicon channel, gate metal or fixed charge, and the layer was put at the interface by hand. The potentials have no explicit long-range electrostatics. PET-MAD's energies favour large dipoles more than r²SCAN's do, so it probably exaggerates differences between layers. The slab's free faces can set its gap. The melt's height is fixed by an assumed volume for each oxide, which the added thickness mostly repeats.", "note": "This is one small glass. Its step scatters from glass to glass by 0.6 to 1.2 V, depending on the layer, so only the mean of many is a prediction. A state's shares are as the DFT code divides it among the atoms, and another division would give other shares.", "zero_of_the_shifts": "The blank only adds HfO₂ to HfO₂, which should shift nothing, yet its vacuum step lies 0.26 ± 0.05 V from that of the stack with no layer, for an unknown cause. So the zero of these shifts is unsure by about that much, and those from the blank were mostly more negative than the measured ones. This layer's mean shift is negative from the blank and positive from the stack with no layer, so the calculation doesn't show which way it moves a threshold.", "threshold_shift_of_all_cells_V": {"mean": -0.026, "standard_error": 0.066, "cells": 124, "mean_from_the_stack_with_no_layer": 0.25}, "r2SCAN": {"vacuum_step_hafnia_less_silica_eV": -0.222, "slab_gap_eV": 1.974, "highest_filled_state_shares": {"O": 0.94, "Si": 0.0, "Hf": 0.05, "In": 0.0}, "lowest_empty_state_shares": {"O": 0.5, "Si": 0.04, "Hf": 0.01, "In": 0.46}, "threshold_shift_V": -1.453, "largest_force_left_eV_per_angstrom": 0.082, "dopants": {"In": {"effective_coordination_number": 4.51, "oxygen_bond_angstrom": 2.123, "share_of_its_oxygens_on_Si": 0.41, "share_of_its_oxygens_on_Hf": 0.62}}, "Si_O_Si_bridges": 41, "oxygens_on_one_Si": 14, "O_O_bonds": 0}, "structure_from_the_learned_potentials": {"cell_angstrom": [10.5, 10.5, 29.0], "elements": "O O O Si O O O Si Si Si O O O O Si O O O O O O O O O O Si Si O O O Si Si O Si O O Si O O O Si Si Si O Si O O Si O O O O O O O O Si O Si O O Si Si O Si O Si Si O Si O O O Hf O O Hf O O Hf O O O Hf O O Hf Hf Hf O O Hf Hf O O O Hf Hf O O O O O O O Hf O Hf Hf Hf O O O O O O O Hf O O Hf O O Hf O Hf O O O Hf Hf O Hf O O O O O O O O Hf Hf O O In In O O O O In O O In O In O O In O In O In", "tags": "10011101101011011000001010011010111000100000101001110010001011000011011122122111111212222111221121222212211112121222111122112111111121211222212111111111111111111111", "positions_angstrom": [[7.198, 0.676, 11.885], [8.244, 7.063, 5.14], [1.873, 1.411, 6.959], [3.305, 3.603, 13.642], [9.715, 6.839, 14.721], [2.299, 6.376, 10.178], [1.326, 9.439, 7.228], [6.941, 6.385, 10.787], [9.836, 2.746, 9.55], [7.905, 9.722, 8.435], [6.401, 2.929, 13.074], [9.821, 8.393, 6.418], [8.07, 7.299, 11.717], [2.863, 4.708, 14.687], [4.308, 3.884, 6.348], [2.645, 1.338, 11.243], [5.5, 3.437, 10.38], [9.495, 9.501, 8.765], [7.973, 9.884, 5.225], [5.726, 4.216, 5.625], [7.394, 2.097, 5.492], [3.8, 10.243, 7.453], [9.801, 0.165, 11.756], [7.485, 3.846, 7.542], [7.536, 5.981, 9.346], [7.238, 3.66, 5.929], [0.405, 1.994, 6.708], [0.591, 2.73, 10.523], [6.876, 5.136, 11.861], [1.698, 5.361, 7.695], [6.264, 10.136, 11.11], [2.68, 9.256, 8.076], [2.964, 3.799, 10.245], [3.314, 10.456, 10.837], [8.629, 1.935, 10.222], [7.784, 0.582, 7.554], [1.443, 4.853, 6.165], [3.001, 4.612, 5.654], [4.369, 4.446, 12.546], [8.394, 4.509, 5.15], [8.338, 4.94, 8.399], [3.43, 1.327, 7.349], [1.965, 6.646, 8.634], [0.536, 7.417, 8.691], [4.439, 8.914, 13.099], [4.382, 4.26, 7.952], [9.402, 4.28, 9.39], [0.031, 8.687, 7.821], [7.431, 8.528, 7.397], [2.495, 9.725, 9.632], [4.889, 0.192, 10.488], [4.136, 7.342, 13.293], [0.649, 3.451, 6.072], [0.347, 5.81, 5.361], [7.147, 9.563, 9.846], [4.195, 2.248, 6.261], [9.213, 5.822, 5.676], [9.158, 5.789, 7.303], [5.825, 3.868, 11.954], [9.852, 1.128, 5.828], [3.264, 9.494, 12.133], [2.035, 2.813, 11.166], [8.248, 0.815, 6.001], [3.086, 7.684, 8.016], [8.273, 8.459, 5.982], [10.147, 2.132, 8.104], [0.373, 8.032, 14.673], [4.231, 3.376, 9.33], [3.798, 1.894, 8.821], [8.685, 1.337, 11.744], [1.779, 7.538, 15.28], [5.469, 6.925, 10.582], [9.082, 0.979, 21.584], [5.159, 9.816, 22.285], [4.611, 9.713, 14.51], [3.885, 2.673, 23.483], [5.358, 6.136, 21.972], [7.421, 9.008, 20.27], [9.473, 7.865, 21.186], [3.03, 6.117, 16.039], [9.221, 3.346, 18.531], [7.376, 8.544, 14.962], [4.1, 2.357, 19.565], [2.778, 7.699, 23.229], [9.953, 9.936, 19.562], [0.99, 4.349, 21.789], [5.252, 2.603, 21.942], [7.712, 0.936, 23.12], [0.321, 6.346, 21.772], [10.284, 9.286, 15.616], [4.108, 4.636, 17.206], [6.308, 9.944, 18.921], [2.538, 4.352, 23.092], [3.339, 9.654, 23.677], [8.769, 3.657, 21.244], [7.403, 6.437, 20.76], [10.42, 2.547, 22.049], [9.133, 1.404, 19.194], [5.958, 8.085, 22.774], [6.807, 5.924, 23.47], [3.744, 4.256, 21.447], [6.273, 4.322, 21.565], [6.167, 0.03, 16.68], [8.672, 9.458, 23.083], [1.084, 8.294, 22.319], [8.284, 10.083, 16.091], [7.938, 5.941, 17.817], [3.63, 7.99, 19.492], [7.964, 4.667, 19.618], [7.933, 7.558, 22.644], [7.244, 1.215, 19.053], [9.081, 2.606, 23.602], [3.883, 2.239, 14.212], [1.407, 2.682, 23.654], [1.509, 6.108, 23.533], [1.062, 0.69, 22.114], [2.696, 6.991, 17.88], [8.612, 7.715, 19.249], [5.05, 6.535, 15.87], [4.674, 6.197, 19.877], [10.17, 9.786, 21.521], [3.812, 7.726, 21.571], [1.723, 1.422, 17.634], [3.989, 4.353, 19.249], [6.096, 10.493, 23.86], [6.075, 4.873, 16.779], [2.287, 9.74, 19.1], [9.551, 0.69, 17.323], [1.802, 6.816, 20.331], [1.045, 6.042, 18.697], [2.418, 1.256, 19.518], [0.882, 5.164, 16.775], [7.844, 4.25, 22.968], [7.545, 5.196, 14.995], [6.375, 0.875, 21.556], [9.791, 5.8, 19.797], [0.457, 8.326, 13.081], [6.606, 2.689, 23.45], [9.237, 5.982, 22.98], [3.762, 0.877, 21.606], [3.963, 5.964, 23.491], [8.009, 3.005, 14.48], [2.638, 1.073, 23.253], [6.2, 4.22, 18.71], [4.997, 8.504, 18.032], [7.754, 6.88, 13.838], [0.556, 3.087, 17.261], [0.599, 1.991, 20.071], [9.567, 3.439, 15.716], [10.38, 7.701, 18.079], [7.832, 8.928, 17.75], [0.632, 9.67, 17.709], [4.812, 9.589, 20.209], [9.023, 2.456, 12.835], [3.741, 6.359, 11.545], [6.32, 3.142, 15.87], [5.437, 1.309, 15.154], [5.855, 9.066, 12.258], [7.692, 1.069, 14.874], [9.36, 5.495, 16.262], [2.009, 4.222, 18.919], [9.638, 8.724, 11.642], [2.017, 3.399, 12.658], [5.519, 8.552, 16.059]]}, "structure_after_r2SCAN": {"cell_angstrom": [10.5, 10.5, 29.0], "elements": "O O O Si O O O Si Si Si O O O O Si O O O O O O O O O O Si Si O O O Si Si O Si O O Si O O O Si Si Si O Si O O Si O O O O O O O O Si O Si O O Si Si O Si O Si Si O Si O O O Hf O O Hf O O Hf O O O Hf O O Hf Hf Hf O O Hf Hf O O O Hf Hf O O O O O O O Hf O Hf Hf Hf O O O O O O O Hf O O Hf O O Hf O Hf O O O Hf Hf O Hf O O O O O O O O Hf Hf O O In In O O O O In O O In O In O O In O In O In", "tags": "10011101101011011000001010011010111000100000101001110010001011000011011122122111111212222111221121222212211112121222111122112111111121211222212111111111111111111111", "positions_angstrom": [[7.146, 0.563, 11.843], [8.244, 7.063, 5.14], [1.873, 1.411, 6.959], [3.228, 3.394, 13.584], [9.55, 6.481, 14.563], [2.247, 6.332, 10.166], [1.326, 9.439, 7.228], [6.84, 6.343, 10.741], [9.779, 2.708, 9.548], [7.905, 9.722, 8.435], [6.376, 2.806, 12.977], [9.821, 8.393, 6.418], [7.942, 7.247, 11.64], [2.741, 4.422, 14.663], [4.308, 3.884, 6.348], [2.631, 1.29, 11.204], [5.474, 3.444, 10.353], [9.495, 9.501, 8.765], [7.973, 9.884, 5.225], [5.726, 4.216, 5.625], [7.394, 2.097, 5.492], [3.8, 10.243, 7.453], [9.737, 0.03, 11.647], [7.485, 3.846, 7.542], [7.474, 5.94, 9.318], [7.238, 3.66, 5.929], [0.405, 1.994, 6.708], [0.543, 2.651, 10.497], [6.772, 5.127, 11.889], [1.698, 5.361, 7.695], [6.198, 10.046, 11.072], [2.68, 9.256, 8.076], [2.915, 3.767, 10.216], [3.267, 10.392, 10.824], [8.578, 1.88, 10.206], [7.784, 0.582, 7.554], [1.443, 4.853, 6.165], [3.001, 4.612, 5.654], [4.306, 4.309, 12.549], [8.394, 4.509, 5.15], [8.338, 4.94, 8.399], [3.43, 1.327, 7.349], [1.965, 6.646, 8.634], [0.536, 7.417, 8.691], [4.351, 8.78, 13.03], [4.382, 4.26, 7.952], [9.365, 4.253, 9.409], [0.031, 8.687, 7.821], [7.431, 8.528, 7.397], [2.432, 9.715, 9.61], [4.833, 0.118, 10.446], [4.083, 7.208, 13.235], [0.649, 3.451, 6.072], [0.347, 5.81, 5.361], [7.102, 9.506, 9.807], [4.195, 2.248, 6.261], [9.213, 5.822, 5.676], [9.158, 5.789, 7.303], [5.772, 3.798, 11.946], [9.852, 1.128, 5.828], [3.18, 9.395, 12.083], [1.988, 2.745, 11.112], [8.248, 0.815, 6.001], [3.086, 7.684, 8.016], [8.273, 8.459, 5.982], [10.147, 2.132, 8.104], [0.184, 7.699, 14.576], [4.207, 3.376, 9.32], [3.798, 1.894, 8.821], [8.636, 1.214, 11.708], [1.594, 7.229, 15.185], [5.341, 6.788, 10.504], [8.755, 0.548, 21.477], [4.832, 9.385, 22.178], [4.46, 9.519, 14.464], [3.558, 2.242, 23.376], [5.031, 5.706, 21.866], [7.105, 8.573, 20.153], [9.153, 7.44, 21.074], [2.817, 5.816, 16.016], [8.955, 2.933, 18.451], [7.156, 8.194, 14.819], [3.811, 1.931, 19.45], [2.451, 7.268, 23.122], [9.643, 9.499, 19.452], [0.663, 3.918, 21.683], [4.925, 2.172, 21.835], [7.385, 0.505, 23.014], [-0.006, 5.914, 21.665], [10.033, 8.91, 15.515], [3.868, 4.322, 17.141], [6.02, 9.563, 18.829], [2.211, 3.921, 22.985], [3.012, 9.223, 23.571], [8.453, 3.228, 21.14], [7.103, 5.996, 20.653], [10.093, 2.116, 21.942], [8.851, 0.994, 19.09], [5.63, 7.654, 22.667], [6.48, 5.493, 23.363], [3.417, 3.825, 21.34], [5.946, 3.891, 21.458], [5.958, -0.315, 16.623], [8.345, 9.026, 22.976], [0.757, 7.863, 22.213], [8.042, 9.708, 16.002], [7.646, 5.545, 17.719], [3.354, 7.591, 19.399], [7.679, 4.246, 19.523], [7.606, 7.127, 22.537], [6.966, 0.823, 18.977], [8.754, 2.175, 23.495], [3.828, 2.0, 14.033], [1.08, 2.251, 23.548], [1.182, 5.677, 23.426], [0.735, 0.259, 22.007], [2.379, 6.663, 17.815], [8.304, 7.302, 19.14], [4.837, 6.201, 15.786], [4.383, 5.785, 19.759], [9.842, 9.356, 21.414], [3.485, 7.295, 21.464], [1.456, 0.987, 17.569], [3.716, 3.931, 19.152], [5.769, 10.062, 23.753], [5.852, 4.546, 16.72], [1.989, 9.309, 19.04], [9.274, 0.283, 17.232], [1.509, 6.351, 20.261], [0.757, 5.659, 18.611], [2.134, 0.816, 19.456], [0.682, 4.831, 16.667], [7.517, 3.819, 22.861], [7.368, 4.865, 14.957], [6.048, 0.444, 21.449], [9.496, 5.389, 19.676], [0.333, 8.068, 13.003], [6.279, 2.258, 23.344], [8.91, 5.551, 22.873], [3.435, 0.446, 21.5], [3.636, 5.534, 23.384], [7.859, 2.689, 14.48], [2.31, 0.642, 23.146], [5.916, 3.81, 18.62], [4.69, 8.15, 17.906], [7.576, 6.517, 13.736], [0.351, 2.733, 17.258], [0.307, 1.571, 19.967], [9.376, 3.11, 15.714], [10.067, 7.278, 17.93], [7.528, 8.509, 17.616], [0.363, 9.262, 17.626], [4.511, 9.194, 20.099], [8.975, 2.268, 12.851], [3.657, 6.193, 11.542], [6.124, 2.814, 15.812], [5.261, 1.005, 15.135], [5.76, 8.966, 12.19], [7.488, 0.737, 14.791], [9.168, 5.202, 16.19], [1.721, 3.809, 18.787], [9.533, 8.592, 11.616], [1.934, 3.312, 12.596], [5.32, 8.21, 15.959]]}, "run_times": ["melt and quench of 2 cells with the learned potential PET-MAD, 64 runs (164 atoms): 2,241 to 4,167 s each on 4 vCPUs (AMD EPYC, Intel Xeon).", "r²SCAN relaxation, 127 runs (164 atoms): 98 to 1,196 s each on 16 vCPUs (AMD EPYC, Intel Xeon).", "HSE06 single point, 4 runs (164 atoms): 420 to 508 s each on 16 vCPUs (AMD EPYC)."]}